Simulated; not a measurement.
{"title": "First ligand exchange, on hydroxylated monoclinic HfO₂(001), with 7.6 bridging OH per nm²: BCl₃ binds at O–H and loses Cl as HCl", "sort": "first ligand exchange", "process": "Steps of this sort occur in a precursor's half-cycle of atomic layer deposition. These molecules and this surface are one of many combinations that were calculated for comparison, and need not be a working process.", "equation": "O–H* + BCl₃ → O–BCl₂* + HCl", "notation": "A star marks what is bound to the surface.", "surface": "hydroxylated monoclinic HfO₂(001), with 7.6 bridging OH per nm²", "molecules": ["BCl₃, boron trichloride", "HCl, hydrogen chloride"], "series": [{"series": "on several surfaces: BCl₃ binds at X–H and loses Cl as HCl", "what_changes": "the surface", "here": "hydroxylated monoclinic HfO₂(001), with 7.6 bridging OH per nm²"}, {"series": "on hydroxylated monoclinic HfO₂(001), with 7.6 bridging OH per nm²: MCl₃ binds at O–H and loses Cl as HCl", "what_changes": "the central atom M", "here": "B"}, {"series": "on hydroxylated monoclinic HfO₂(001), with 7.6 bridging OH per nm²: BCl₃ loses one Cl after another, the first as it arrives from the gas", "what_changes": "the number of ligands already lost", "here": 0}], "method": {"slab": "The slab was cut from the bulk crystal, with 4 trilayers, of which the lowest is held. Water was split on it, at places that were sought with the learned potential PET-MAD and ranked in r²SCAN+rVV10. Its back has the same ending, which is held too. The cell has r²SCAN+rVV10's own lattice constants. For this record DFT relaxed all but the 36 held atoms of the slab's 120 (Hf₃₂H₁₆O₇₂), in a periodic cell of 10.18 by 10.37 Å at 90° (1.06 nm²) that is 25 Å high. Any DFT that went into making the slab beforehand, as for its lattice constants, was done in our DFT code, another plane-wave PAW code.", "dft": "Plane-wave PAW DFT in VASP 6.6.1, with a cutoff of 500 eV, the Γ point alone, Gaussian smearing of 0.01 eV and a dipole correction. Each gas is one molecule in a box, at the same cutoff. The PAW datasets are VASP's B_GW, Cl_h, H_GW, Hf_sv_GW and O_GW_new, whose projectors are applied in real space on slabs. Structures were converged on r²SCAN+rVV10's own forces, to 0.03 eV/Å unless a doubt says otherwise, by our optimiser, in which a learned potential only chooses the next point. Each energy is then a single point from a fresh start, with its total moment held at a whole number. Where a closed shell on a slab had orbitals that polarise easily, or a narrow gap, a start with opposed moments was tried too, and a triplet if that won, if the gap was narrow or, in r²SCAN+rVV10, if one atom had filled and empty levels close together. A molecule with a small gap was tried at other total moments. Other methods began from r²SCAN+rVV10's moments, and on a slab kept an open shell's total. The lowest state is given, and that search can miss a lower one. The values in HSE06-D3(BJ), rev-vdW-DF2 and RPBE are such single points on r²SCAN+rVV10's structures, and not those methods' own minima or saddles. RPBE has no dispersion term, so can put a state that dispersion binds, as it does a large adsorbed molecule, far too high. Short launches in RPBE start each run, seed its spins, and print the charges of r²SCAN+rVV10's orbitals, which they then hold still. Their energies and forces, of which VASP can warn, aren't used.", "search": "Paths were searched with the potential PET-MAD (PET-MAD-S 1.6, learned from r²SCAN without spin), with D3(BJ) added. From 18 choices of reacting atoms it relaxed 254 poses with the bonds half made, tried to climb from 34 of them to saddles, and drove the bonds from 20 other starts, and found 5 paths, repeats included. The choices were of these sorts: at an OH bonded to two Hf, with that group's own hydrogen; at an OH bonded to two Hf, with the proton of a neighbour, an OH bonded to two Hf; at an O atom bonded to two Hf, with the proton of a neighbour, an OH bonded to two Hf. A second learned potential made 137 further searches for saddles and relaxed 200 poses of the adsorbed gas. The path that is given began as the second potential's proposal. 3 of the lowest paths were then tried in DFT. Each saddle has a negative curvature in DFT, and was followed down on both sides. A lower path, or another reaction altogether, may exist. Any barrier between the gas and the path's start wasn't searched for in DFT.", "zero_point_terms": "They are harmonic, from the vibrations of 10 atoms at and around the reacting bonds, with all the others held. Each is for r²SCAN+rVV10's own states, and needn't suit a method whose value is between others. DFT's are from central differences of 0.03 Å, which soften the turning of an X–H, so that a free H₂'s or HF's reads up to about 200i cm⁻¹. "}, "known_errors": ["This sort of step missed our check against measurements. Against 4 measured apparent activation energies, of silanes with silica's OH and of water with Al–CH₃, with zero-point terms added, r²SCAN+rVV10 was off by 0.27 eV on average (31% of their mean size), and too low in 2. On the same structures the error was 0.26 eV (30%) in HSE06-D3(BJ), 0.28 eV (33%) in rev-vdW-DF2, 0.48 eV (56%) in RPBE. Of 5 differences over 0.3 eV between those cases, r²SCAN+rVV10 had the right sign in 3, and was off by 0.45 eV (55%) on average. One reference was measured in supercritical CO₂, and one is our slope through two measured rates. No barrier of a metal precursor, or on a nitride, was checked. As a rough test of energies, one molecule's ligand exchanges in r²SCAN+rVV10 released this share of a whole cycle's measured heat, which includes the film's condensation: 72% for Al₂O₃. These checks, and any counts of repeated searches, are from calculations in our DFT code, another code. On our DFT code's structures for 81 cases, VASP's barriers and energies differed from that code's by a mean 0.016 eV in r²SCAN+rVV10 (1.4% of their mean size), by 0.009 eV or less in HSE06-D3(BJ) and RPBE (under 1%), and by 0.031 eV in rev-vdW-DF2 (3%). In the 38 quickest of 64 cases that were repeated whole, r²SCAN+rVV10's values differed by a median 0.013 eV (1%). But three of those searches ended with another path or site, and had values up to fourfold, or 1.5 eV, apart.", "In 97 random steps of this kind, searched with one potential, a second search with twice the tries found a path more than 0.1 eV lower, or one with no barrier, in 16, where barriers averaged 0.9 eV. Three slower ones hadn't ended, and neither search can find a mechanism that wasn't among its routes.", "In our DFT code, a finer k-mesh moved barriers and reaction energies by under 0.01 eV on average (under 1%), and by 0.17 eV at most.", "Energies are electronic ones, extrapolated to no smearing, with no zero-point, thermal or entropy terms and no spin–orbit coupling. They hold for this slab and coverage, and the slab's size wasn't varied for this case."], "doubts": ["Some of these results are doubtful; see the notes after them."], "reacting_bonds": {"site_and_mechanism": "at an O atom bonded to two Hf, with the proton of a neighbour, an OH bonded to two Hf", "bonds_to_form": ["H117–Cl123", "B121–O106"], "bonds_to_break": ["O114–H117"], "bonds_free_to_break_or_stay": ["B121–Cl123"]}, "outcome": "Two saddles were found on the path.", "values": [{"quantity": "barrier", "definition": "The energy of saddle 1 less that of the adsorbed complex. It's the path's largest rise from a minimum to a later saddle. The path itself starts 0.95 eV above the latter, and no barrier between those two was calculated.", "eV": null}, {"quantity": "saddle's energy from the gas", "definition": "The energy of saddle 1 less that of the reactants apart. It's negative where the saddle lies below the gas's level.", "eV": null}, {"quantity": "reverse barrier", "definition": "The energy of saddle 1 less that of intermediate 1. It's the largest such rise on the way back from the path's end.", "eV": null}, {"quantity": "adsorption energy", "definition": "The energy of the adsorbed complex less that of the reactants apart. It's negative where the gas binds, before it reacts. Places near the reacting sites were searched, and DFT also began from the lowest pose of a separate search over the whole face.", "eV": {"r²SCAN+rVV10": -2.04, "HSE06-D3(BJ)": -2.18, "rev-vdW-DF2": -1.81, "RPBE": -0.54}, "agreement": "The slab's 3 methods with dispersion agree on the sign, and span 0.37 eV, or 18% of r²SCAN+rVV10's value. RPBE, without dispersion, has the same sign as r²SCAN+rVV10.", "zero_point_term_to_add_eV": {"r²SCAN+rVV10": 0.04}}, {"quantity": "reaction energy", "definition": "The energy of the products apart less that of the reactants apart. It's negative where the step releases energy. The surface after was relaxed from this path's end, and may not be in its lowest form.", "eV": {"r²SCAN+rVV10": -1.62, "HSE06-D3(BJ)": -1.77, "rev-vdW-DF2": -1.51, "RPBE": -0.79}, "agreement": "The slab's 3 methods with dispersion agree on the sign, and span 0.26 eV, or 16% of r²SCAN+rVV10's value. RPBE, without dispersion, has the same sign as r²SCAN+rVV10.", "zero_point_term_to_add_eV": {"r²SCAN+rVV10": -0.09}}, {"quantity": "reaction energy before anything leaves", "definition": "The energy of the path's end less that of the reactants apart.", "eV": {"r²SCAN+rVV10": -2.17, "HSE06-D3(BJ)": -2.3, "rev-vdW-DF2": -1.98, "RPBE": -0.74}, "agreement": "The slab's 3 methods with dispersion agree on the sign, and span 0.32 eV, or 15% of r²SCAN+rVV10's value. RPBE, without dispersion, has the same sign as r²SCAN+rVV10.", "zero_point_term_to_add_eV": {"r²SCAN+rVV10": -0.04}}, {"quantity": "desorption energy of what leaves", "definition": "The energy of the products apart less that of the path's end. It includes the surface's relaxation afterwards, and no barrier to it was searched for.", "eV": {"r²SCAN+rVV10": 0.55, "HSE06-D3(BJ)": 0.53, "rev-vdW-DF2": 0.47, "RPBE": -0.04}, "agreement": "The slab's 3 methods with dispersion agree on the sign, and span 0.08 eV, or 15% of r²SCAN+rVV10's value. RPBE, without dispersion, has the opposite sign to r²SCAN+rVV10.", "zero_point_term_to_add_eV": {"r²SCAN+rVV10": -0.05}}], "notes": ["A separate search over sites and conformers found no product of this equation alone that lies more than 0.05 eV below this path's.", "No rate is given, since the barrier or the vibrations that were calculated don't support one.", "HSE06-D3(BJ)'s exact exchange is on VASP's coarser grid (PRECFOCK = Fast). "], "states": {"about": "All of these are r²SCAN+rVV10's, unless a key names another method. An atom's number is its place in the cell, and a bonded neighbour is any atom within about 1.3 times the sum of the covalent radii, which at a saddle can be a mere contact. Energies count from the surface before the step, with any arriving gas far away. An imaginary wavenumber is from DFT's curvature along a direction that the optimiser's model gave, so its size is roughly a lower limit. Stiff vibrations are the harmonic ones above 1300 cm⁻¹, of the atoms around the reacting bonds alone. A slab's gap and edges are those of the whole thin slab at its k-points, surface states and underside included, so they aren't the material's own. Where a molecule has no bound empty level, its LUMO is a state of its box. The dipole is the whole cell's, and is positive where its positive end is on top. Bader's charges are from VASP's smooth valence density, in basins that critic2 found, and in tests lay up to 0.23 e from those of our DFT code (about 6% of Si's, and 10% of H's). ", "in_order": [{"state": "the surface before the step", "is": "a minimum", "lengths_Å": {"O114–H117": 0.96}, "stiff_vibrations_per_cm": [3817], "bonded_neighbours_Å": {"O106": "Hf99 1.96, Hf94 2.02", "O114": "H117 0.96, Hf98 2.13, Hf94 2.19", "H117": "O114 0.96"}, "bader_charges_e": {"O106": -1.25, "O114": -1.33, "H117": 0.66}, "gap_eV": {"r²SCAN+rVV10": 4.8, "HSE06-D3(BJ)": 5.94}, "band_edges_from_the_vacuum_eV": {"r²SCAN+rVV10": {"highest_filled": -7.11, "lowest_empty": -2.31}, "HSE06-D3(BJ)": {"highest_filled": -7.85, "lowest_empty": -1.92}}, "dipole_e_Å": -0.01}, {"state": "the arriving gas", "is": "a molecule of BCl₃", "lengths_Å": {"B121–Cl123": 1.74}, "bonded_neighbours_Å": {"B121": "Cl122 1.74, Cl123 1.74, Cl124 1.74", "Cl123": "B121 1.74"}, "bader_charges_e": {"B121": 2.09, "Cl123": -0.7}, "homo_lumo_gap_eV": {"r²SCAN+rVV10": 5.67, "HSE06-D3(BJ)": 6.54}}, {"state": "the adsorbed complex", "is": "a minimum off the path, the lowest that was found with the gas whole, which may lie at another site", "energy_eV": -2.04, "lengths_Å": {"B121–Cl123": 1.86, "B121–O108": 1.41, "Cl122–Hf97": 2.72}, "stiff_vibrations_per_cm": [3810], "bonded_neighbours_Å": {"Hf97": "O91 2.06, O85 2.09, O113 2.10, O102 2.10, O108 2.17, O84 2.20, Cl122 2.72", "O108": "B121 1.41, Hf97 2.17, Hf95 2.17", "B121": "O108 1.41, Cl123 1.86, Cl124 1.89, Cl122 1.97", "Cl122": "B121 1.97, Hf97 2.72", "Cl123": "B121 1.86"}, "bader_charges_e": {"Hf97": 2.65, "O108": -1.5, "B121": 2.13, "Cl122": -0.67, "Cl123": -0.7, "sum over the atoms from the gas": 0.05}, "gap_eV": {"r²SCAN+rVV10": 4.71, "HSE06-D3(BJ)": 5.85}, "dipole_e_Å": -0.39, "other_bonds_since_the_reactants": "Hf97–Cl122 and O108–B121 formed"}, {"state": "the path's start", "is": "a minimum", "energy_eV": -1.09, "lengths_Å": {"H117–Cl123": 2.91, "B121–O106": 3.39, "O114–H117": 0.98, "B121–Cl123": 1.98}, "other_bonds_since_the_reactants": "Hf98–Cl123 and O114–B121 formed"}, {"state": "saddle 1", "is": "a saddle", "energy_eV": -1.0, "lengths_Å": {"H117–Cl123": 2.94, "B121–O106": 3.3, "O114–H117": 0.98, "B121–Cl123": 2.43}, "angles_deg": {"O114–H117–Cl123": 74, "B121–Cl123–H117": 41, "Cl123–B121–O106": 138}, "stiff_vibrations_per_cm": [3544], "bonded_neighbours_Å": {"O106": "Hf99 1.97, Hf94 1.99", "O114": "H117 0.98, B121 1.42, Hf98 2.43, Hf94 2.59", "H117": "O114 0.98", "B121": "O114 1.42, Cl122 1.76, Cl124 1.77", "Cl123": "Hf98 2.64"}, "bader_charges_e": {"O106": -1.24, "O114": -1.48, "H117": 0.68, "B121": 2.15, "Cl123": -0.66}, "gap_eV": {"r²SCAN+rVV10": 4.52, "HSE06-D3(BJ)": 5.58}, "dipole_e_Å": -0.33, "other_bonds_since_the_reactants": "Hf98–Cl123 and O114–B121 formed"}, {"state": "intermediate 1", "is": "a minimum", "energy_eV": -2.68, "lengths_Å": {"H117–Cl123": 2.92, "B121–O106": 1.43, "O114–H117": 0.97, "B121–Cl123": 4.44}, "stiff_vibrations_per_cm": [3672], "bonded_neighbours_Å": {"O106": "B121 1.43, Hf99 2.10, Hf94 2.12", "O114": "H117 0.97, B121 1.50, Hf94 2.44, Hf98 2.56", "H117": "O114 0.97", "B121": "O106 1.43, O114 1.50, Cl122 1.83, Cl124 1.92", "Cl123": "Hf98 2.50"}, "bader_charges_e": {"O106": -1.47, "O114": -1.44, "H117": 0.67, "B121": 2.24, "Cl123": -0.7}, "gap_eV": {"r²SCAN+rVV10": 4.15, "HSE06-D3(BJ)": 5.17}, "dipole_e_Å": -0.51, "other_bonds_since_the_reactants": "Hf98–Cl123, Hf99–Cl124 and O114–B121 formed, and Hf98–O114 parted"}, {"state": "saddle 2", "is": "a saddle", "energy_eV": -2.02, "lengths_Å": {"H117–Cl123": 1.4, "B121–O106": 1.45, "O114–H117": 1.49, "B121–Cl123": 3.62}, "angles_deg": {"O114–H117–Cl123": 156, "B121–Cl123–H117": 16, "Cl123–B121–O106": 152}, "imaginary_wavenumber_per_cm": 271, "stiff_vibrations_per_cm": [1609], "bonded_neighbours_Å": {"O106": "B121 1.45, Hf99 2.11, Hf94 2.11", "O114": "B121 1.43, Hf94 2.28, Hf98 2.32", "H117": "Cl123 1.40", "B121": "O114 1.43, O106 1.45, Cl122 1.83, Cl124 1.99", "Cl123": "H117 1.40, Hf98 2.84"}, "bader_charges_e": {"O106": -1.45, "O114": -1.47, "H117": 0.46, "B121": 2.23, "Cl123": -0.49}, "gap_eV": {"r²SCAN+rVV10": 4.5, "HSE06-D3(BJ)": 5.53}, "dipole_e_Å": -0.5, "other_bonds_since_the_reactants": "Hf98–Cl123, Hf99–Cl124 and O114–B121 formed"}, {"state": "the path's end", "is": "a minimum", "energy_eV": -2.17, "lengths_Å": {"H117–Cl123": 1.3, "B121–O106": 1.46, "O114–H117": 2.54, "B121–Cl123": 3.78}, "stiff_vibrations_per_cm": [2674], "bonded_neighbours_Å": {"O106": "B121 1.46, Hf99 2.13, Hf94 2.14", "O114": "B121 1.41, Hf98 2.15, Hf94 2.18", "H117": "Cl123 1.30", "B121": "O114 1.41, O106 1.46, Cl122 1.86, Cl124 2.00", "Cl123": "H117 1.30, Hf98 3.08"}, "bader_charges_e": {"O106": -1.46, "O114": -1.48, "H117": 0.37, "B121": 2.23, "Cl123": -0.36}, "gap_eV": {"r²SCAN+rVV10": 4.63, "HSE06-D3(BJ)": 5.67}, "dipole_e_Å": -0.32, "other_bonds_since_the_reactants": "Hf98–Cl123, Hf99–Cl124 and O114–B121 formed"}, {"state": "the surface after the step", "is": "a minimum", "lengths_Å": {"B121–O106": 1.47}, "bonded_neighbours_Å": {"O106": "B121 1.47, Hf99 2.11, Hf94 2.12", "O114": "B121 1.42, Hf98 2.16, Hf94 2.19", "B121": "O114 1.42, O106 1.47, Cl122 1.83, Cl124 2.01"}, "bader_charges_e": {"O106": -1.45, "O114": -1.48, "B121": 2.23}, "gap_eV": {"r²SCAN+rVV10": 4.4, "HSE06-D3(BJ)": 5.45}, "band_edges_from_the_vacuum_eV": {"r²SCAN+rVV10": {"highest_filled": -7.46, "lowest_empty": -3.06}, "HSE06-D3(BJ)": {"highest_filled": -8.13, "lowest_empty": -2.69}}, "dipole_e_Å": -0.44, "other_bonds_since_the_reactants": "Hf99–Cl124 and O114–B121 formed"}, {"state": "the leaving gas", "is": "a molecule of HCl", "lengths_Å": {"H117–Cl123": 1.28}, "stiff_vibrations_per_cm": [2970], "bonded_neighbours_Å": {"H117": "Cl123 1.28", "Cl123": "H117 1.28"}, "bader_charges_e": {"H117": 0.28, "Cl123": -0.28}, "homo_lumo_gap_eV": {"r²SCAN+rVV10": 7.8, "HSE06-D3(BJ)": 8.31}}]}, "structures": {"about": "Positions in Å of the reacting groups and the atoms that hold them, with the vacuum along +z. The slab is periodic in its plane, so two bonded atoms may be printed a cell apart. The minima and saddles are r²SCAN+rVV10's.", "the path's start": "Hf94 1.64 7.90 15.49; Hf98 3.80 10.68 15.82; Hf99 3.75 5.40 15.81; O106 2.36 6.49 16.69; O114 2.92 9.09 17.31; H117 2.14 9.58 17.65; B121 3.77 8.96 18.52; Cl122 2.75 8.81 20.00; Cl123 4.66 10.73 18.54; Cl124 5.02 7.64 18.37", "saddle 1": "Hf94 1.63 7.90 15.50; Hf98 3.83 10.70 15.88; Hf99 3.74 5.39 15.80; O106 2.40 6.51 16.71; O114 2.85 9.11 17.43; H117 2.13 9.72 17.69; B121 3.61 8.91 18.62; Cl122 2.74 9.10 20.14; Cl123 4.64 11.10 18.36; Cl124 4.95 7.75 18.55", "saddle 2": "Hf94 1.58 8.04 15.42; Hf98 3.77 10.60 15.85; Hf99 3.77 5.42 15.87; O106 2.29 6.60 16.79; O114 2.93 8.81 17.08; H117 3.49 9.72 18.12; B121 2.83 7.55 17.75; Cl122 1.86 7.63 19.30; Cl123 4.33 10.72 18.63; Cl124 4.59 6.72 18.17", "the path's end": "Hf94 1.60 8.03 15.39; Hf98 3.75 10.55 15.84; Hf99 3.77 5.44 15.89; O106 2.29 6.63 16.85; O114 3.00 8.82 16.87; H117 3.54 10.05 19.03; B121 2.91 7.66 17.67; Cl122 2.08 8.03 19.29; Cl123 4.51 10.89 18.80; Cl124 4.65 6.81 18.12"}, "notes_on_the_results": {"doubts": ["The path's start lies 0.95 eV above the adsorbed complex. No path up to it was converged, so a higher saddle may lie there. Or a much easier way may start from that complex.", "Another proposed path, which might be lower, came to nothing in DFT. The path has a hump, at which no saddle was found."]}, "run_times": ["search for the step's paths with the learned potential PET-MAD and D3(BJ) (124 atoms): 7,999 s on 16 vCPUs (AMD EPYC).", "first guesses at the step's saddles with the learned potential PET-MAD and D3(BJ) (124 atoms): 557 s on 16 vCPUs (AMD EPYC).", "searches for saddles and their ends with a learned potential, and not DFT, 3 runs (124 atoms): 19 to 551 s each on one shared H100.", "turning groups about their bonds, with no energies: 2 s on 4 vCPUs (AMD EPYC).", "relaxations with a learned potential, and not DFT, 2 runs (122 to 124 atoms): 27 to 36 s each on one shared H100.", "checks of the proposed structures with the learned potential PET-MAD and D3(BJ), 2 runs (124 atoms): 44 to 383 s each on 8 vCPUs (AMD EPYC).", "r²SCAN+rVV10 relaxation in VASP, with the learned potential PET-MAD choosing the steps, 9 runs (120 to 124 atoms): 337 to 1,184 s each on 32 vCPUs (AMD EPYC, Intel Xeon).", "r²SCAN+rVV10 single point in VASP, after a rough start in RPBE, 14 runs (120 to 124 atoms): 276 to 784 s each on 32 vCPUs (AMD EPYC, Intel Xeon).", "r²SCAN+rVV10 relaxation of a molecule in VASP, with the learned potential PET-MAD choosing the steps, 2 runs (2 to 4 atoms): 69 to 182 s each on 8 vCPUs (AMD EPYC).", "r²SCAN+rVV10 single point of a molecule in VASP, after a rough start in RPBE, 2 runs (2 to 4 atoms): 79 to 108 s each on 8 vCPUs (AMD EPYC, Intel Xeon).", "r²SCAN+rVV10 search for saddles and their ends in VASP, with the learned potential PET-MAD choosing the steps, 3 runs (124 atoms): 6,286 to 40,300 s each on 32 vCPUs (AMD EPYC).", "search for the lowest product with the learned potential PET-MAD and D3(BJ) (124 atoms): 647 s on 16 vCPUs (AMD EPYC).", "rev-vdW-DF2 single point of a molecule in VASP, after a rough start in RPBE, 2 runs (2 to 4 atoms): 38 to 46 s each on 8 vCPUs (AMD EPYC, Intel Xeon).", "RPBE single point of a molecule in VASP, after a rough start in RPBE, 2 runs (2 to 4 atoms): 14 to 19 s each on 8 vCPUs (AMD EPYC, Intel Xeon).", "HSE06-D3(BJ) single point of a molecule in VASP, after a rough start in RPBE, 2 runs (2 to 4 atoms): 27 to 34 s each on 8 vCPUs (AMD EPYC).", "rev-vdW-DF2 single point in VASP, after a rough start in RPBE, 7 runs (120 to 124 atoms): 245 to 431 s each on 16 vCPUs (AMD EPYC, Intel Xeon).", "RPBE single point in VASP, after a rough start in RPBE, 7 runs (120 to 124 atoms): 180 to 761 s each on 16 vCPUs (AMD EPYC, Intel Xeon).", "HSE06-D3(BJ) single point in VASP, after a rough start in RPBE, 7 runs (120 to 124 atoms): 714 to 1,342 s each on 32 vCPUs (AMD EPYC, Intel Xeon).", "r²SCAN+rVV10 force constants by finite differences in VASP, 7 runs (120 to 124 atoms): 3,317 to 6,539 s each on 32 vCPUs (AMD EPYC, Intel Xeon).", "r²SCAN+rVV10 force constants by finite differences in VASP, 2 runs (2 to 4 atoms): 293 to 737 s each on 8 vCPUs (AMD EPYC)."]}